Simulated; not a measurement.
{"formula": "FeSi", "space_group": "P2_13", "property": "the band gap in LAK, TASK, mTASK or HLE17, semilocal stand-ins for a hybrid", "method": {"name": "a meta-GGA made for gaps, starting from the crystal as relaxed in r²SCAN", "program": "VASP 6.6.1", "settings": {"functional": "LAK"}, "run_in": "LAK", "in_general": "Each meta-GGA is self-consistent on the ground state's structure and magnetic order, without spin–orbit coupling. In our tests against measured gaps, mean errors for s–p semiconductors and wide-gap insulators were: TASK +0.1 and −0.5 eV, mTASK +0.4 and +0.5, LAK −0.2 and −2.4, HLE17 −0.3 and −1.7, and r²SCAN −0.6 and −2.5. All were low for oxides with empty d shells, and TASK averaged −0.7 in oxides and fluorides. VASP gives the levels, and our own scripts find the band edges. Any check in GPAW calls Libxc through a wrapper of our own for LAK and HLE17, and makes some of its PAW files afresh."}, "values": {"band_gap_in_LAK_in_eV": 0, "excess_of_the_least_direct_gap_over_the_band_gap_in_LAK_in_eV": null}, "structure": {"cell": {"a": 4.445}, "sites": [["Fe", "4a", 0.1109, 0.1109, 0.1109], ["Si", "4a", 0.4052, 0.4052, 0.4052]], "relaxed_in": "r²SCAN", "starting_structure": "a calculated one from the Materials Project"}, "notes_on_the_results": {"notes": ["Band gap in LAK, by VASP, on the structure and in the magnetic order that r²SCAN gave: none, as the valence and conduction bands overlap, by at least 0.55 eV. It keeps the ground state's symmetry and order of moments, so a gapped state with the orbitals or the charges ordered otherwise would be missed.", "Band gap in r²SCAN itself, by our DFT code in the ground state: none, as the valence and conduction bands overlap, by at least 0.46 eV.", "Moments within atomic spheres in LAK: Fe 1.45 to 1.76 μB (r²SCAN has 1.16 to 1.50)."]}, "run_times": {"this_calculation": ["VASP, LAK ground state and band-edge search, including its r²SCAN start (16 atoms, 147 k-points, spin-polarised): 79 min on 16 vCPUs (AMD EPYC)."]}}